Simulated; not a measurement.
{"formula": "W3Mn20C6", "space_group": "R-3m", "property": "magnetic ground state among collinear orders", "method": {"name": "r²SCAN", "program": "dft", "known_error": "On metals of V to Ni other than oxides and halides in our tests, it told rightly whether a magnet has a net moment or is an antiferromagnet in 82 of 96, made strong magnets' net moments 14% too large on average, and gave moments to 13 of 22 that have no magnetic order. Its competing phases and elements may have used one too. Put on one zero, their energies agreed within 0.13 meV per atom in nine of ten, but about one magnetic run in fifty ended in another state."}, "notes": ["The moments are spins alone, and a site's is that within a sphere whose radius is about 0.4 of its atom's shortest bond.", "A label such as W1 counts that element's sites, in the structure's order.", "The values with spin–orbit coupling rest on a further run, with no atom moved and the spins started along c. All the others leave it out.", "The magnetic orders were compared without spin–orbit coupling, which is strong on W, and can change which is lowest.", "r²SCAN can give a metal moments that are too large, or that the real one lacks, and can choose the wrong order."], "caution": "Some of these results are doubtful; see the notes after them.", "structure": {"cell": {"a": 7.637, "c": 18.561}, "sites": [["W", "3a", 0, 0, 0], ["W", "6c", 0, 0, 0.2512], ["Mn", "6c", 0, 0, 0.3896], ["Mn", "18f", 0.3396, 0, 0], ["Mn", "18h", 0.1134, 0.8866, 0.8834], ["Mn", "18h", 0.157, 0.843, 0.461], ["C", "18h", 0.1418, 0.8582, 0.5687]], "relaxed_in": "r²SCAN", "starting_structure": "a calculated one from the Materials Project"}, "values": {"magnetic_order": "antiferromagnetic", "kind_of_order_is_decided_in_this_method": false, "net_moment_μB_per_formula_unit": 0.0, "site_moments_μB": {"W1": [0.82, -0.82], "W2": [0.16, -0.16], "Mn4": [0.24, -0.24], "Mn1": [2.28, -2.28], "Mn2": [2.94, -2.94], "Mn3": [2.85, -2.85], "C": [0.16, -0.16]}, "with_spin_orbit": {"sizes_of_spin_moments_μB": {"W": {"from": 0.16, "to": 0.81}, "Mn": {"from": 0.22, "to": 2.94}, "C": 0.16}}, "without_it_on_the_same_k_points": {"sizes_of_spin_moments_μB": {"W": {"from": 0.16, "to": 0.82}, "Mn": {"from": 0.23, "to": 2.94}, "C": 0.16}}, "list_of_orders": [{"order": "spins opposed in half of the Mn–Mn pairs at 2.39 Å (2.1 to 2.9 μB on only 7/10 of the Mn)", "energy_meV_per_magnetic_atom": -30}, {"order": "spins opposed in 2/3 of the Mn–Mn pairs at 2.39 Å, none at 2.50 Å and 2/3 at 4.09 Å", "energy_meV_per_magnetic_atom": -27}, {"order": "spins opposed in all of the Mn–Mn pairs at 2.39 Å, all at 2.50 Å and half at 4.09 Å", "energy_meV_per_magnetic_atom": -22}, {"order": "spins opposed in all of the Mn–Mn pairs at 2.39 Å, all at 2.50 Å and none at 4.09 Å", "energy_meV_per_magnetic_atom": -17.0}, {"order": "parallel spins on Mn with W opposed", "energy_meV_per_magnetic_atom": 0}]}, "ground_state": {"method": "r²SCAN", "program": "dft", "energy_above_hull_meV_per_atom": 167}, "notes_on_the_results": {"notes": ["By their coarse meshes of k-points, the list's energies can be several meV off.", "The crystal's relaxation began in space group Fm-3m with 29 atoms in the primitive cell, and didn't keep that symmetry.", "The magnetic order is undecided, since the lowest states are too close to rank with confidence. One of them has a net moment of 9.8 μB per formula unit, and the values are for another. Spins are opposed in all of the Mn3–Mn3 pairs at 2.33 Å and in none of the Mn2–Mn2 pairs at 2.45 Å.", "This is the lowest state found from 97 collinear starts. The list's distances and energies, per magnetic atom, are from rougher runs with fewer k-points, on one structure close to the final one. The order that ends lowest has half at 2.39 Å, all at 2.50 Å and half at 4.09 Å opposed. With the two compared states relaxed and with the full k-points, this state lies 36 meV per magnetic atom below the state whose large Mn spins are parallel. The list leaves out further states, from −16.7 up. The atoms that count as magnetic here are 7/10 of the Mn.", "By our own fit to the orders' energies, the couplings compete. So a non-collinear order, which this search leaves out, may be lower."]}}